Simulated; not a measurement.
{"formula": "Ba4RhPd", "space_group": "P2_1/c", "property": "plasma frequency and Fermi velocity", "method": {"name": "r²SCAN", "program": "The DFT code and BoltzTraP2 26.3.1", "known_error": "In our tests on 28 metals, its plasma frequencies missed the measured ones by 13% in the median and were mostly too high, most of all in the magnets Fe and FeSn, at 1.7 and 2.6 times the measured."}, "notes": ["BoltzTraP2 interpolated the bands from 336 irreducible k-points. The sums over the Fermi surface are at 300 K, without spin–orbit coupling. The plasma frequency is Drude's, unscreened. All electrons are taken to have one mean free path λ, which isn't calculated. Correlations that make electrons heavier are left out.", "These are the figures of the magnetic order that is given, and can change much with that order."], "caution": "The crystal's structure or ground state is in some doubt; see the notes after the results.", "structure": {"cell": {"a": 8.762, "b": 7.459, "c": 8.785, "beta": 116.24}, "sites": [["Ba", "4e", 0.1446, 0.2117, 0.3395], ["Ba", "4e", 0.34, 0.6925, 0.6427], ["Rh", "2a", 0, 0, 0], ["Pd", "2d", 0.5, 0, 0.5]], "relaxed_in": "r²SCAN", "starting_structure": "a calculated one from the Alexandria database"}, "values": {"plasma_frequency_eV": 1.92, "rms_fermi_velocity_1e5_m_per_s": 2.8, "resistivity_times_mean_free_path_1e-16_ohm_m2": 41.4, "lowest_plasma_frequency_eV": 1.73, "highest_plasma_frequency_eV": 2.16, "resistivity_times_mean_free_path_along_best_axis_1e-16_ohm_m2": 28.8, "resistivity_times_mean_free_path_along_worst_axis_1e-16_ohm_m2": 58.1, "spin_polarisation_of_current_percent": -14}, "ground_state": {"method": "r²SCAN", "program": "dft", "energy_above_hull_meV_per_atom": 22, "magnetic_order": "ferromagnetic", "kind_of_order_is_decided_in_this_method": false}, "notes_on_the_results": {"notes": ["The plasma frequency is 2.16 eV along [101], 1.84 along b and 1.73 along [10−1], with a root mean square of 1.92.", "The resistivity times λ is 28.8 × 10⁻¹⁶ Ω m² along [101], 48.8 along b and 58.1 along [10−1], with a harmonic mean of 41.4.", "The mean plasma frequency is 1.26 eV for the majority spin and 1.45 eV for the minority spin, which add in squares. In these sums the two spins have 0.16 and 0.61 states per eV and atom, with root-mean-square velocities of 4.08 and 2.37 × 10⁵ m/s. With one relaxation time, the current's spin polarisation is 14%, in favour of the minority spin.", "The remaining notes are on the crystal's structure and ground state.", "The magnetic order is undecided, since a rougher run with opposed spins, which are slight within the atomic spheres, ended near or below parallel spins and wasn't followed up. DFT often gives a metal weak moments that the real one lacks, so this one's may not be real."]}, "run_times": {"this_property": ["r²SCAN single point with band energies, 5 runs (12 atoms, 192 k-points, spin-polarised): from 50 s (bands at 48 k-points) to 1.7 min (bands at 320 k-points) on 16 vCPUs (AMD EPYC), summing to 6.3 min.", "BoltzTraP2, band interpolation and Boltzmann transport, 3 runs (12 atoms): from 4 s (11 bands, 48 irreducible k-points) to 4 s (14 bands, 336 irreducible k-points) on 4 vCPUs (AMD EPYC), summing to 12 s.", "Together these used 1.7 vCPU-hours."]}}